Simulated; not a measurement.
{"formula": "VFe4Pd5", "space_group": "P4/mmm", "property": "electric field gradients and quadrupole couplings", "method": {"name": "r²SCAN", "program": "our DFT code", "known_error": "In our tests on 74 crystals, none a known magnet or with a U, 83 quadrupole couplings lay typically 10% from the measured ones, but small ones can be far off, and in four salts with nearly degenerate d orbitals Fe's Mössbauer splittings were mostly 1.6 to 3 times too large."}, "notes": ["The gradients are for atoms at rest. Vzz is the tensor's principal value of largest size. A coupling is the size of eQVzz/h, for the isotope's tabulated quadrupole moment Q (Stone, IAEA, INDC(NDS)-0833, 2021). A site's number counts its element's sites in the structure's order.", "The gradients are those of the magnetic state, whose order, uneven filling of the orbitals or slight distortion can give a site a gradient or an asymmetry that the structure's symmetry forbids. Where it makes a site's atoms differ, the largest is given. An NQR line leaves out the hyperfine field of that order, which would split it.", "The remaining notes are on the crystal's structure and ground state.", "r²SCAN puts the magnetic metals Cr, Fe and Co too low in energy beside many of their compounds, so one that has been made can seem unstable, most of all where that element is among its competing phases.", "r²SCAN can give a metal moments that are too large, or that the real one lacks, and can choose the wrong order."], "caution": "Some of these results are doubtful; see the notes after them.", "structure": {"cell": {"a": 2.698, "c": 18.863}, "sites": [["V", "1a", 0, 0, 0], ["Fe", "2g", 0, 0, 0.2019], ["Fe", "2g", 0, 0, 0.4006], ["Pd", "1d", 0.5, 0.5, 0.5], ["Pd", "2h", 0.5, 0.5, 0.1003], ["Pd", "2h", 0.5, 0.5, 0.3012]], "relaxed_in": "r²SCAN", "starting_structure": "a calculated one from the Alexandria database"}, "values": {"sites": {"V": {"Vzz_1e21_V_per_m2": 1.86, "asymmetry": 0.0, "Vzz_axis": "along c", "isotope": "51V", "quadrupole_coupling_size_MHz": 2.34, "highest_NQR_line_MHz": 0.501}, "Fe1": {"Vzz_1e21_V_per_m2": 4.15, "asymmetry": 0.0}, "Fe2": {"Vzz_1e21_V_per_m2": 3.68, "asymmetry": 0.0}, "Pd1": {"Vzz_1e21_V_per_m2": 2.81, "asymmetry": 0.0, "isotope": "105Pd", "quadrupole_coupling_size_MHz": 44.8, "highest_NQR_line_MHz": 13.4}, "Pd2": {"Vzz_1e21_V_per_m2": 1.71, "asymmetry": 0.0, "isotope": "105Pd", "quadrupole_coupling_size_MHz": 27.4, "highest_NQR_line_MHz": 8.21}, "Pd3": {"Vzz_1e21_V_per_m2": 2.15, "asymmetry": 0.0, "isotope": "105Pd", "quadrupole_coupling_size_MHz": 34.3, "highest_NQR_line_MHz": 10.3}}}, "ground_state": {"method": "r²SCAN", "program": "our DFT code", "energy_above_hull_meV_per_atom": 57, "magnetic_order": "antiferromagnetic", "kind_of_order_is_decided_in_this_method": false}, "notes_on_the_results": {"notes": ["By Löwdin's projections, V's d orbitals hold 3.87 electrons, and dxy + dx²−y² − (dxz + dyz)/2 − dz² is +0.30, with z along the axis of Vzz. These counts move charge from anions to cations, so they compare only between sites with like neighbours, and to about 0.03 electron. A positive imbalance makes Vzz more positive, but uneven p orbitals, which aren't counted, often outweigh it.", "The gradient at Pd1, Pd2 and Pd3 is what is left of large parts that cancel. In our repeats of gradients over 0.3 × 10²¹ V/m² that passed our other checks, our DFT code's and VASP's sizes differed by over a quarter at 3 of 36 sites of Pd and 12 of 55 of Pt.", "At Fe1, Fe2, Pd1, Pd2 and Pd3, a coarser mesh of k-points may change the gradient by up to a quarter, or by 0.04 × 10²¹ V/m² where it is small.", "The remaining notes are on the crystal's structure and ground state.", "The magnetic order is undecided, since the lowest states are too close to rank with confidence."]}, "run_times": {"this_property": ["Our DFT code, r²SCAN single point with electric field gradients, 2 runs (20 atoms, spin-polarised): 1.8 min (324 k-points) and 2.1 min (676 k-points) on 16 vCPUs (Intel Xeon).", "Our DFT code, r²SCAN single point (20 atoms, 338 k-points, spin-polarised): 61 s on 16 vCPUs (Intel Xeon).", "Together these used 79 vCPU-minutes."]}}